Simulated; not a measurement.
{"formula": "Sc4MgRh3", "space_group": "P4/mmm", "property": "optical response and colour of a metal", "method": {"name": "r²SCAN", "program": "dft", "known_error": "In our tests on 21 metals, its reflectance near 633 nm missed the measured one by 4 percentage points in the median, but by 19 to 28 in copper, TiN and AuAl₂, and in an earlier test by 38 in VN."}, "notes": ["The spectrum is that of independent particles, without local fields or spin–orbit coupling. The free electrons' damping isn't calculated, but taken as 0.1 eV. The transitions between bands are smeared by 0.1 eV, and their lifetimes, which would smooth peaks and dips, are left out.", "A reflectance is a flat surface's at normal incidence, and the colour is that of its mirror reflection in daylight. They and ε are means over polarisations. The film is free-standing and has that mean ε, and the sunlight is AM1.5G. The sphere is far smaller than the wavelength, and a value for a range is a mean over photon energy. The dip is the lowest clear local minimum from 390 to 750 nm, and its place is only rough.", "The lowest plasmon is taken as the first energy at which ε₁ rises through zero with an ε₂ under 2, or under 5 if that zero is sharp. The strongest peak of energy loss can lie far higher. Over 8 eV ε₁ often grazes zero, so the plasmon can be many eV wide, and another zero could have counted. Its energy hasn't been tested against measurement."], "values": {"unscreened_plasma_energy_of_free_electrons_eV": 3.88, "least_unscreened_plasma_energy_over_polarisations_eV": 3.77, "polarisation_of_plasmon_and_onset": "none, as they are those of the mean ε", "lowest_plasmon_eV": 12.88, "interband_onset_eV": null, "reflectance_percent": {"450 nm": 38, "550 nm": 34, "633 nm": 43, "650 nm": 46}, "permittivity_at_633_nm": {"ε1": -1.2, "ε2": 9.1}, "dip_in_reflectance": {"wavelength_nm": 530, "reflectance_percent": 34}, "interband_ε2": {"0.5 eV": 77, "0.75 eV": 46, "1 eV": 27, "1.25 eV": 19, "1.5 eV": 14, "2 eV": 8.7, "3 eV": 12, "5 eV": 9.9}, "plasmonic_quality_−ε1/ε2_at_633_nm": 0.13, "colour_CIELAB": {"L*": 67, "a*": 8, "b*": -2, "C*": 8}, "sunlight_absorbed_by_an_opaque_piece_percent": 45, "daylight_through_a_10_nm_film_percent": 45, "width_of_hyperbolic_range_eV": 0.0, "absorption_of_a_small_sphere_in_water_um2_per_um3": {"400 to 700 nm": 18, "700 to 1350 nm": 7.9}, "mean_interband_ε2_from_800_to_2500_nm": 32}, "structure": {"cell": {"a": 4.602, "c": 6.686}, "sites": [["Sc", "4i", 0, 0.5, 0.2632], ["Mg", "1a", 0, 0, 0], ["Rh", "1b", 0, 0, 0.5], ["Rh", "1c", 0.5, 0.5, 0], ["Rh", "1d", 0.5, 0.5, 0.5]], "relaxed_in": "r²SCAN", "starting_structure": "a calculated one from the Alexandria database"}, "ground_state": {"method": "r²SCAN", "program": "dft", "energy_above_hull_meV_per_atom": 64, "magnetic_order": "none"}, "notes_on_the_results": {"notes": ["The free electrons' plasma energy is 3.88 eV (3.8 across c and 4.1 along c). The mean ε₁ first rises through zero at 2.05 eV, but with an ε₂ of 8.6 that is too damped to count as a plasmon. The lowest zero that is sharp, or has little loss, is the plasmon at 12.88 eV.", "Up to 8 eV, the mean ε₂ of the transitions between bands has a local peak of 16 at 4.0 eV. It is already over 1 at 0.3 eV, the lowest energy that is looked at, so no onset is given. A clear window, in which it stays under 1 just above the plasmon, is looked for only where the plasmon lies under 5 eV.", "At 633 nm, depending on the polarisation, it reflects 44% across c and 42% along c, a contrast of 3 points by the unrounded values.", "Between 0.5 and 5 eV, a small sphere of it in water absorbs with its most prominent peak at 2.01 eV, where its cross-section for each volume is 22 μm² per μm³ and ε is −0.31 + 8.1i for the polarisation that absorbs most. By 5 eV that cross-section has risen further, to 54. The sphere's plasmon needs ε₁ near −3.5 and a small ε₂.", "From 4.08 eV to 4.21 eV, ε₁ is negative for one polarisation and positive for another. But to count as hyperbolic it has to be larger in size than ε₂ in both, and no such range is 0.05 eV wide. Within that stretch it comes nearest at 4.13 eV, where ε is 0.96 + 16i across c and −0.90 + 16i along c."]}, "run_times": {"this_property": ["r²SCAN single point with independent-particle optics (8 atoms, 400 k-points, 100-point k-mesh for the optics, 132 bands, k·p interpolation between the k-points): 59 s on 4 vCPUs (AMD EPYC)."]}}